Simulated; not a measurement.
{"formula": "Ag3CuSe2", "space_group": "I4_132", "property": "spin–orbit splittings at the band edges", "method": {"name": "r²SCAN with spin–orbit coupling", "program": "dft", "known_error": "In our tests on 11 semiconductors with no atom heavier than tellurium, r²SCAN's split-off energies were typically 5% under the measured ones (in Carrier and Wei, arXiv:cond-mat/0403409), while its gaps are usually too narrow, and its spin splittings have had only one test against measurement (Sakano et al., arXiv:1205.3005)."}, "notes": ["The bands, and so the gap, were made self-consistent with spin–orbit coupling, with no atom moved.", "The remaining notes are on the crystal's structure and ground state.", "r²SCAN puts Cu's and Ag's filled d levels too high, so such a compound's gap is typically 0.6 to 1.1 eV too narrow, and can close."], "values": {"r²SCAN_gap_without_the_coupling_eV": 0.17, "r²SCAN_gap_with_the_coupling_eV": 0.16, "valence_top_at": "Γ", "conduction_bottom_at": "Γ", "valence_spin_splitting_meV": 4, "conduction_spin_splitting_meV": 0, "conduction_spin_splitting_coefficient_α_eV_Å": "under 0.05"}, "structure": {"cell": {"a": 9.941}, "sites": [["Ag", "24f", 0.3585, 0, 0.25], ["Cu", "8a", 0.125, 0.125, 0.125], ["Se", "16e", 0.2596, 0.2596, 0.2596]], "relaxed_in": "r²SCAN", "starting_structure": "a guess, made by putting other elements into another crystal's structure, and relaxing or resizing it with learned potentials"}, "ground_state": {"method": "r²SCAN", "program": "dft", "energy_above_hull_meV_per_atom": 5, "magnetic_order": "none"}, "notes_on_the_results": {"notes": ["Without the coupling, neither edge is a threefold level that lies clear of the other bands, so no split-off energy is given.", "Spins at the valence edge: the band's two branches lie 3.9 meV apart. The edge lies 0.019 Å⁻¹ from Γ, where time reversal makes them meet, and under 1 meV higher than the band there. At Γ the level is fourfold, or nearly, so no one linear coefficient describes it. In the directions that were tried, a step of 0.004 Å⁻¹ parts the two levels nearest the gap as an α of up to 0.07 eV Å would, which doesn't count.", "Spins at the conduction edge: the band's two branches lie within 1 meV of each other. Near Γ they have no splitting that is linear in k, or one with a coefficient under 0.05 eV Å. The fit gives about 0.006, which is too small to be resolved here."]}, "run_times": {"this_property": ["r²SCAN+SOC single point with band energies (24 atoms, 32 k-points, with a search for the band edges over many further k-points): 2.2 min on 16 vCPUs (AMD EPYC)."]}}